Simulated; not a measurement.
{"layers_of": "CuCp", "formula": "CuC5H5", "series": "Only the coverage changes.", "abbreviations": {"Cp": "cyclopentadienyl, C5H5"}, "face": "Cu(111)", "about": "Part of a network of reactions for the thermal atomic layer deposition of Cu on itself. The slab was cut from the crystal at rev-vdW-DF2's lattice (a = 3.608 Å), and is 6.2 Å thick, with its lowest 50% of atoms held. In rev-vdW-DF2's tests of this slab with Cl, CO and an adatom, a finer k-mesh than the energies' moved an energy of adsorption by up to 0.02 eV (1.4%), a wider cell (where the site was the same) by 0.03 eV (2.2%), and more held layers by 0.04 eV (3.0%), where the percentages are of those energies' mean size.", "method": "Plane-wave PAW DFT in our DFT code. rev-vdW-DF2 made the structures and vibrations, from starts that learned potentials proposed, and r²SCAN+rVV10, optB88-vdW and RPBE are single points on those structures. optB88-vdW is close kin to rev-vdW-DF2, so their agreement shows little. RPBE has no dispersion, so it binds large fragments too weakly, to the slab and to each other. A star marks what is adsorbed. Energies are electronic, with no zero-point energy unless they say so. PET-MAD ran with D3 dispersion. The slab is Cu64, with its lowest 32 atoms held, in a cell of 0.90 nm² by 25 Å, with a dipole correction. Its k-mesh is 2×2 shifted for structures and 4×4 shifted for energies, which are extrapolated from a Gaussian smearing of 0.2 eV. Each energy had a search for lower electronic states. rev-vdW-DF2's also tested for a magnet, and the other methods have spin only where it found one. Each layer is the lowest that was found with every copy whole and touching the slab, and with no atom of the slab over about 1.8 Å from its site. It has to repeat with the cell, so an order that doesn't fit is missed. Copies may not come within bonding distance, of about 1.25 single bonds, except by metal, Si or B atoms, or as bare P. Nothing here tests a layer against breaking up, or against a compound of the film. The cell holds only a few copies, and some counts can't pack evenly in it. So where the binding jumps, and by how much, depends on the cell as well as on the ligand. ", "known_errors": ["Against 9 binding energies of H, O and small molecules on Ru, Rh and Ir, derived from measurements, the mean absolute error was 0.33 eV (29% of the mean size) in rev-vdW-DF2, 0.49 (43%) in r²SCAN+rVV10, 0.33 (29%) in optB88-vdW and 0.29 (25%) in RPBE. In rev-vdW-DF2, all of them were too strong. RPBE's error is mostly that of NH₃ and two alkanes, which it binds too weakly or not at all. In rev-vdW-DF2, 7 differences between them of over 0.2 eV (0.61 on average) were 25% off, and 100% had the right sign. So rev-vdW-DF2 missed our pass mark (0.2 eV and 25%, with differences under 50% off and 85% right in sign). Trends between faces are barely tested. No measured case had a halogen, a precursor or a large ligand, or was on Mo or a compound.", "Against the 7 densest layers seen in vacuum on Ru and Rh, the mean absolute error was 0.10 of a layer (17% of the mean size) in rev-vdW-DF2, 0.14 (23%) in r²SCAN+rVV10, 0.10 (17%) in optB88-vdW and 0.08 (14%) in RPBE. Ours end where one more molecule binds by under 30 kT, partly at assumed temperatures, and Cl's and Br's were 56% and 31% too dense in rev-vdW-DF2, though slow sticking may limit the measured ones. Against 2 measured falls of binding with coverage on Ru, the mean absolute error was 0.18 eV (41% of the mean size) in rev-vdW-DF2, 0.15 (34%) in r²SCAN+rVV10, 0.18 (40%) in optB88-vdW and 0.07 (16%) in RPBE. So rev-vdW-DF2 met our pass mark (20% in the layers, and 0.2 eV and 50% in the falls). No measured case was of a large ligand, or on Mo or a compound.", "For 42 random fragments and faces, a search twice as long from another seed differed by 0.010 eV a copy on average over 216 counts (4% of their mean change with coverage), and 0.24 at worst, where no atom of the slab had moved by over 0.8 Å. Where one had, it was 0.037 eV a copy on average over 69 counts (11% of their mean change with coverage), and 0.23 at worst.", "In 54 random cases with no spin in the narrower cells, VASP's r²SCAN+rVV10 gave the changes in a copy's mean energy with coverage within 0.011 eV of this program's on average (2.4% of their mean size), and 0.05 eV at worst."], "search": "At each count the learned potential PET-MAD began 64 to 96 relaxations, of ordered and random arrangements and of changes to the lowest. Another learned potential also ranked the lowest, with short anneals. DFT relaxed up to 5 of each count, and a lower one may exist.", "reaction": "Cu(solid) + 5 CH4(g) → Cu(Cp)* + 7.5 H2(g)", "how_to_read": "A further copy's energy is the mean for those added since the row before. Structures have z from the clean slab's highest atom, and leave out H. Distances between copies leave out H.", "clean_face_in_rev-vdW-DF2": {"sides_Å": [[10.2, 0.0], [-5.1, 8.84]], "repeats_of_its_smallest_cell": 16, "work_function_eV": 5.02, "highest_atoms_Å": "Cu -0.03 1.49 -2.06; Cu -1.30 3.70 -2.06; Cu -2.58 5.91 -2.06; Cu -3.85 8.12 -2.06; Cu 2.52 1.49 -2.06; Cu 1.25 3.70 -2.06; Cu -0.03 5.91 -2.06; Cu -1.30 8.12 -2.06; Cu 5.08 1.49 -2.06; Cu 3.80 3.70 -2.06; Cu 2.52 5.91 -2.06; Cu 1.25 8.12 -2.06; Cu 7.63 1.49 -2.06; Cu 6.35 3.70 -2.06; Cu 5.07 5.91 -2.06; Cu 3.80 8.12 -2.06; Cu 1.24 0.75 0.00; Cu -0.03 2.96 0.00; Cu -1.31 5.17 0.00; Cu -2.58 7.38 0.00; Cu 3.80 0.75 0.00; Cu 2.52 2.96 0.00; Cu 1.24 5.17 0.00; Cu -0.03 7.38 0.00; Cu 6.35 0.75 0.00; Cu 5.07 2.96 0.00; Cu 3.80 5.17 0.00; Cu 2.52 7.38 0.00; Cu 8.90 0.75 0.00; Cu 7.62 2.96 0.00; Cu 6.35 5.17 0.00; Cu 5.07 7.38 0.00"}, "layers": [{"copies": 1, "per_nm²": 1.1, "each_further_copy_eV": {"rev-vdW-DF2": 5.83, "r²SCAN+rVV10": 6.38, "optB88-vdW": 5.76, "RPBE": 6.9, "range": "1.14 eV, 18% of their mean size (0.62 eV without RPBE)", "signs": "agree"}, "in_rev-vdW-DF2": {"copies_by_their_bonds": {"Cu to 3 Cu": 1}, "bonds_to_the_slab_Å": {"Cu–Cu": "2.39"}, "mean_bader_charge_e": 0.01, "work_function_eV": 4.72, "largest_move_of_a_slab_atom_Å": 0.04, "structure_Å": "Cu -1.30 6.64 1.84; C -2.45 6.35 3.69; C -1.90 7.67 3.69; C -0.48 7.55 3.66; C -0.15 6.16 3.64; C -1.37 5.42 3.66"}}, {"copies": 2, "per_nm²": 2.2, "each_further_copy_eV": {"rev-vdW-DF2": 5.73, "r²SCAN+rVV10": 6.23, "optB88-vdW": 5.61, "RPBE": 7.45, "range": "1.84 eV, 29% of their mean size (0.62 eV without RPBE)", "signs": "agree"}, "mean_of_all_copies_eV": {"rev-vdW-DF2": 5.78, "r²SCAN+rVV10": 6.3, "optB88-vdW": 5.68, "RPBE": 7.18}, "in_rev-vdW-DF2": {"copies_by_their_bonds": {"C to 1 Cu; Cu to 3 Cu": 1, "Cu to 3 Cu": 1}, "bonds_to_the_slab_Å": {"Cu–Cu": "2.42 to 2.51", "C–Cu": "2.24"}, "to_the_nearest_other_copy_Å": "2.49", "contacts_of_bonding_length_between_copies": {"Cu–Cu": 1}, "mean_bader_charge_e": -0.1, "work_function_eV": 4.43, "largest_move_of_a_slab_atom_Å": 0.17, "structure_Å": "Cu 0.07 4.32 1.92; C -0.98 3.15 3.44; C -1.80 2.12 2.91; C -2.98 2.72 2.37; C -2.88 4.13 2.55; C -1.64 4.41 3.20; Cu 2.54 4.65 1.96; C 3.93 4.33 3.64; C 2.62 4.00 4.08; C 1.82 5.19 4.02; C 2.65 6.25 3.56; C 3.94 5.73 3.32"}}, {"copies": 3, "per_nm²": 3.3, "each_further_copy_eV": {"rev-vdW-DF2": 5.58, "r²SCAN+rVV10": 6.11, "optB88-vdW": 5.42, "RPBE": 7.54, "range": "2.12 eV, 34% of their mean size (0.69 eV without RPBE)", "signs": "agree"}, "mean_of_all_copies_eV": {"rev-vdW-DF2": 5.71, "r²SCAN+rVV10": 6.24, "optB88-vdW": 5.6, "RPBE": 7.3}, "in_rev-vdW-DF2": {"copies_by_their_bonds": {"Cu to 3 Cu": 2, "C to 1 Cu; Cu to 3 Cu": 1}, "bonds_to_the_slab_Å": {"Cu–Cu": "2.40 to 2.57", "C–Cu": "2.30"}, "to_the_nearest_other_copy_Å": "2.51 to 2.53", "contacts_of_bonding_length_between_copies": {"Cu–Cu": 3}, "mean_bader_charge_e": -0.14, "work_function_eV": 4.31, "largest_move_of_a_slab_atom_Å": 0.19, "structure_Å": "Cu -1.22 6.75 2.05; C -1.28 6.73 4.29; C -2.61 6.73 3.79; C -2.82 7.96 3.09; C -1.61 8.72 3.18; C -0.66 7.96 3.91; Cu -0.16 4.41 1.93; C -1.45 0.97 2.38; C -2.68 1.73 2.37; C -2.42 3.00 2.89; C -1.03 3.06 3.26; C -0.46 1.79 2.96; Cu 1.29 6.45 1.96; C 3.97 4.44 2.60; C 2.76 4.04 3.22; C 2.09 5.19 3.69; C 2.87 6.35 3.33; C 4.05 5.86 2.66"}}, {"copies": 4, "per_nm²": 4.4, "each_further_copy_eV": {"rev-vdW-DF2": 6.52, "r²SCAN+rVV10": 7.09, "optB88-vdW": 6.42, "RPBE": 8.57, "range": "2.15 eV, 30% of their mean size (0.67 eV without RPBE)", "signs": "agree"}, "mean_of_all_copies_eV": {"rev-vdW-DF2": 5.91, "r²SCAN+rVV10": 6.45, "optB88-vdW": 5.8, "RPBE": 7.61}, "in_rev-vdW-DF2": {"copies_by_their_bonds": {"C to 1 Cu; Cu to 3 Cu": 2, "Cu to 3 Cu": 2}, "bonds_to_the_slab_Å": {"Cu–Cu": "2.44 to 2.59", "C–Cu": "2.20 to 2.28"}, "to_the_nearest_other_copy_Å": "2.53 to 2.64", "contacts_of_bonding_length_between_copies": {"Cu–Cu": 5}, "mean_bader_charge_e": -0.14, "work_function_eV": 4.53, "largest_move_of_a_slab_atom_Å": 0.18, "structure_Å": "Cu 0.05 4.44 2.03; C 2.61 3.09 3.55; C 2.79 2.14 2.54; C 1.50 1.75 2.04; C 0.51 2.53 2.79; C 1.22 3.32 3.72; Cu 1.29 6.73 1.96; C 4.93 7.11 2.23; C 4.21 5.89 2.42; C 3.01 6.21 3.12; C 2.98 7.63 3.32; C 4.15 8.17 2.77; Cu 7.61 4.32 2.06; C 6.12 3.79 4.47; C 7.00 3.16 5.34; C 7.70 2.13 4.64; C 7.25 2.11 3.33; C 6.27 3.18 3.17; Cu -1.26 6.60 2.12; C -1.97 7.92 3.70; C -0.56 7.99 3.88; C -0.11 6.71 4.31; C -1.24 5.84 4.38; C -2.39 6.59 4.01"}}], "denser_layers": "With 5 copies PET-MAD's relaxations left no such layer: two copies came within bonding distance (19 starts); a copy rose out of contact with the slab (12 starts); a copy broke up (1 start). DFT didn't try that count. So the last row is where the search ended, and a real layer may saturate before or after it.", "unevenness": "In rev-vdW-DF2 these counts lie above patches of a thinner and a denser layer: 2 (0.13 eV a cell). Either the copies gather into islands, or the cell or the search missed a lower arrangement.", "whether_the_methods_agree_on_further_copies": {"margin_eV": 0.05, "on_each_member's_sign": {"agree": 4, "disagree": 0}, "on_each_pair's_order": {"agree": 3, "disagree": 3}}, "run_times": ["a search for a fragment's layers with the learned potential PET-MAD (130 atoms): 2,828 s on 16 vCPUs (AMD EPYC).", "anneals by molecular dynamics, and relaxations with a learned potential, and not DFT, 4 runs (75 to 108 atoms): 111 to 179 s each on one shared H100.", "relaxations with a learned potential, and not DFT, 4 runs (75 to 108 atoms): 1 to 3 s each on one shared H100.", "rev-vdW-DF2 relaxation of a slab in our DFT code, 19 runs (64 to 108 atoms): 33 to 1,078 s each on 16 vCPUs (AMD EPYC, Intel Xeon).", "rev-vdW-DF2 single point on a slab in our DFT code, with a search for lower electronic states, 6 runs (64 to 108 atoms): 22 to 516 s each on 16 vCPUs (AMD EPYC, Intel Xeon).", "r²SCAN+rVV10 single point on a slab in our DFT code, with a search for lower electronic states, 5 runs (64 to 108 atoms): 210 to 508 s each on 16 vCPUs (AMD EPYC, Intel Xeon).", "optB88-vdW single point on a slab in our DFT code, with a search for lower electronic states, 5 runs (64 to 108 atoms): 71 to 149 s each on 16 vCPUs (AMD EPYC, Intel Xeon).", "RPBE single point on a slab in our DFT code, with a search for lower electronic states, 5 runs (64 to 108 atoms): 50 to 64 s each on 16 vCPUs (AMD EPYC)."]}